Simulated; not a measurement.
{"formula": "HfNb3V8", "space_group": "P3m1", "property": "electric field gradients and quadrupole couplings", "method": {"name": "r²SCAN", "program": "dft", "known_error": "In our tests on 74 crystals, 83 quadrupole couplings of various elements lay typically 10% from the measured ones, and within 25% four times in five, though small ones can be far off."}, "notes": ["The gradients are for atoms at rest. Vzz is the tensor's principal value of largest size. A coupling is the size of eQVzz/h, for the isotope's tabulated quadrupole moment Q (Stone, IAEA, INDC(NDS)-0833, 2021). A site's number counts its element's sites in the structure's order.", "Spin–orbit coupling is left out, which can move the gradients at and beside Hf. In our tests it moved some heavy elements' by next to nothing, and Bi's in Bi₂Se₃ by over half."], "values": {"sites": {"Hf": {"Vzz_1e21_V_per_m2": 6.35, "asymmetry": 0.0, "isotope": "177Hf", "quadrupole_coupling_size_MHz": 517, "highest_NQR_line_MHz": 111}, "Nb1": {"Vzz_1e21_V_per_m2": 2.73, "asymmetry": 0.0, "Vzz_axis": "along c (towards a neighbouring Hf)", "isotope": "93Nb", "quadrupole_coupling_size_MHz": 21.1, "highest_NQR_line_MHz": 3.52}, "Nb2": {"Vzz_1e21_V_per_m2": 1.59, "asymmetry": 0.0, "Vzz_axis": "along c (towards a neighbouring Nb)", "isotope": "93Nb", "quadrupole_coupling_size_MHz": 12.3, "highest_NQR_line_MHz": 2.05}, "Nb3": {"Vzz_1e21_V_per_m2": 1.7, "asymmetry": 0.0, "Vzz_axis": "along c (towards a neighbouring Nb)", "isotope": "93Nb", "quadrupole_coupling_size_MHz": 13.2, "highest_NQR_line_MHz": 2.19}, "V1": {"Vzz_1e21_V_per_m2": 5.54, "asymmetry": 0.0, "isotope": "51V", "quadrupole_coupling_size_MHz": 6.97, "highest_NQR_line_MHz": 1.49}, "V2": {"Vzz_1e21_V_per_m2": 3.85, "asymmetry": 0.0, "isotope": "51V", "quadrupole_coupling_size_MHz": 4.85, "highest_NQR_line_MHz": 1.04}, "V3": {"Vzz_1e21_V_per_m2": -1.85, "asymmetry": 0.65, "isotope": "51V", "quadrupole_coupling_size_MHz": 2.32, "highest_NQR_line_MHz": 0.475}, "V4": {"Vzz_1e21_V_per_m2": -1.93, "asymmetry": 0.45, "isotope": "51V", "quadrupole_coupling_size_MHz": 2.43, "highest_NQR_line_MHz": 0.51}}}, "structure": {"cell": {"a": 5.11, "c": 8.121}, "sites": [["Hf", "1a", 0, 0, 0], ["Nb", "1a", 0, 0, 0.3776], ["Nb", "1b", "1/3", "2/3", 0.4989], ["Nb", "1b", "1/3", "2/3", 0.8726], ["V", "1c", "2/3", "1/3", 0.4372], ["V", "1c", "2/3", "1/3", 0.9366], ["V", "3d", 0.497, 0.503, 0.1899], ["V", "3d", 0.8359, 0.1641, 0.6833]], "relaxed_in": "r²SCAN", "starting_structure": "a calculated one from the Open Quantum Materials Database"}, "ground_state": {"method": "r²SCAN", "program": "dft", "energy_above_hull_meV_per_atom": 6, "magnetic_order": "none"}, "notes_on_the_results": {"notes": ["By Löwdin's projections, Nb1's d orbitals hold 4.38 electrons, and dxy + dx²−y² − (dxz + dyz)/2 − dz² is −0.04, with z along the axis of Vzz; Nb2's d orbitals hold 4.37 electrons, and dxy + dx²−y² − (dxz + dyz)/2 − dz² is 0.00, with z along the axis of Vzz; Nb3's d orbitals hold 4.40 electrons, and dxy + dx²−y² − (dxz + dyz)/2 − dz² is +0.05, with z along the axis of Vzz. These counts move charge from anions to cations, so they compare only between sites with like neighbours, and to about 0.03 electron. A positive imbalance makes Vzz more positive, but uneven p orbitals, which aren't counted, often outweigh it.", "At Hf, V1, V2, V3 and V4, a coarser mesh of k-points may change the gradient by up to a quarter, or by 0.04 × 10²¹ V/m² where it is small."]}, "run_times": {"this_property": ["r²SCAN single point with electric field gradients (12 atoms, 1,352 k-points): 39 s on 16 vCPUs (AMD EPYC).", "r²SCAN single point with electric field gradients (12 atoms, 576 k-points): 56 s on 4 vCPUs (AMD EPYC).", "r²SCAN single point (12 atoms, 576 k-points): 65 s on 4 vCPUs (AMD EPYC).", "Together these used 18 vCPU-minutes."]}}